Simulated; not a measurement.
{"formula": "NiSb2", "space_group": "Pnnm", "property": "Bader charges", "method": {"name": "r²SCAN, with Bader's analysis of the density", "program": "our DFT code", "known_error": "In our tests on over 100 crystals, our DFT code's and VASP's mean charges of an element differed by 0.01 e in the median, and by about 0.3 e at most, in perchlorates, where our DFT code's match a calculation with all the electrons."}, "notes": ["A Bader charge is not an oxidation state: in a salt it's usually smaller, and in an alloy it also counts how the atoms share the space.", "Our own script averages the atoms' charges, and gives any maximum of the density on a bond between two like atoms of a non-metal or metalloid to those atoms.", "Electrons between the atoms, as in an electride, count as an atom's unless the density has a maximum there.", "The values leave out spin–orbit coupling."], "values": {"mean_charges_e": {"Ni": -0.3, "Sb": 0.15}, "mean_basin_volumes_Å3": {"Ni": 14.1, "Sb": 24.7}}, "structure": {"cell": {"a": 5.162, "b": 6.317, "c": 3.887}, "sites": [["Ni", "2a", 0, 0, 0], ["Sb", "4g", 0.2208, 0.3594, 0]], "relaxed_in": "r²SCAN", "starting_structure": "a measured one from the Crystallography Open Database"}, "ground_state": {"method": "r²SCAN", "program": "our DFT code", "energy_above_hull_meV_per_atom": 0, "magnetic_order": "none"}, "run_times": {"this_property": ["Our DFT code, r²SCAN single point with Bader charges (6 atoms, 704 k-points): 15 s on 4 vCPUs (AMD EPYC)."]}}